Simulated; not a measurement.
{"formula": "Gd2CCl", "space_group": "R-3m", "property": "surface energy and work function", "of": {"face": "(0 1 -1 2)", "termination": "Gd, with CCl at 1.40 Å beneath it as cut"}, "method": {"name": "r²SCAN on a slab", "program": "dft", "known_error": "In our r²SCAN tests on four faces of Fe and Ni, work functions were 0.25 to 1.0 eV too low, and Fe's mean surface energy matched measurement; other magnets' are untested."}, "notes": ["The slab was started in the crystal's magnetic order, and no other was tried at the face.", "The surface stress is rough: in our test on one face of a metal, it went from 0.8 to 1.9 N/m with the mesh and the thickness.", "The moments are sizes, for each element's outermost atoms, however deep those lie. Each is within a sphere whose radius is about 0.4 of its atom's shortest bond, so a change in that bond at the face changes the value by that alone.", "The cut breaks 15.1 Gd–Cl (3.02 Å), 7.5 Gd–C (2.50 Å) and 7.5 Gd–Gd (3.35 Å) bonds per nm², for the two new faces together.", "The slab is bare and stoichiometric. A learned potential (PET-OMat, with Tb for Gd) chose its cut and starting positions, from which r²SCAN relaxed it. A reconstruction may have been missed, and no other thickness was tried.", "The remaining notes are on the crystal's structure and ground state.", "r²SCAN can choose the wrong magnetic order in a metal."], "caution": "The crystal's structure or ground state is in some doubt; see the notes after the results.", "values": {"surface_energy_J_per_m2": 1.15, "work_function_eV": 3.13, "tensile_surface_stress_averaged_over_directions_N_per_m": 1.3, "outer_atoms_move_out_from_slab_middle_A": {"Gd": -0.11}, "moment_within_spheres_of_topmost_atoms_μB": {"Gd": 7.01}, "their_moment_within_spheres_in_the_crystal_μB": {"Gd": 7.02}}, "structure": {"cell": {"a": 3.698, "c": 20.541}, "sites": [["Gd", "6c", 0, 0, 0.2705], ["C", "3a", 0, 0, 0], ["Cl", "3b", 0, 0, 0.5]], "relaxed_in": "r²SCAN", "starting_structure": "a calculated one from the Materials Project", "slab": {"atoms": 16, "thickness_A": 12.2, "surface_cell": {"a": 3.7, "b": 7.17, "gamma": 90.0}}}, "ground_state": {"method": "r²SCAN", "program": "dft", "energy_above_hull_meV_per_atom": 0, "magnetic_order": "ferromagnetic", "kind_of_order_is_decided_in_this_method": false}, "notes_on_the_results": {"notes": ["The remaining notes are on the crystal's structure and ground state.", "The magnetic order is undecided, since the lowest states are too close to rank with confidence."]}, "run_times": {"this_property": ["The learned potential PET-OMat, first guess at the structure, which DFT may not use (4 atoms): 8 s on 4 vCPUs (AMD EPYC).", "The learned potential PET-OMat, screening and relaxations of candidate slabs, 3 runs (at most 96 atoms): from 18 s (1 face) to 85 s (13 faces) on 16 vCPUs, summing to 2.1 min.", "r²SCAN relaxation in a fixed cell, 3 runs (spin-polarised, cell with vacuum): from 17 s (8 atoms, 100 k-points, 6 steps) to 54 s (16 atoms, 60 k-points, 5 steps) on 16 vCPUs (AMD EPYC), summing to 1.8 min.", "r²SCAN single point, 3 runs (spin-polarised): from 53 s (8 atoms, 225 k-points, cell with vacuum) to 2.7 min (4 atoms, 2,520 k-points) on 4 vCPUs (AMD EPYC), summing to 4.9 min.", "r²SCAN single point, 3 runs (spin-polarised): from 37 s (4 atoms, 2,640 k-points) to 60 s (16 atoms, 120 k-points, cell with vacuum) on 16 vCPUs (AMD EPYC), summing to 2.3 min.", "Together these used 2.0 vCPU-hours.", "These runs were for 3 cuts of its faces together."]}}